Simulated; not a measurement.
{"formula": "PdSe2Br6", "space_group": "P-1", "property": "orbital make-up of the electronic states", "method": {"name": "r²SCAN+rVV10, with Löwdin's projections of the states", "program": "our DFT code", "known_error": "In our tests on 61 crystals, our DFT code and VASP agreed within 0.05 eV on a centre and 1 point on a share nine times in ten, but another choice of orbitals often changes a share by 10 to 60% of itself, and typically moves a centre by 0.1 eV, or by 0.3 for an early metal's d and 0.7 for a metal's p."}, "notes": ["Our DFT code projects the states on free atoms' orbitals, made orthogonal by Löwdin's method, and our own script averages over energy, so counts and shares are approximate.", "A shell's centre is the mean energy of the middle 80% of its filled states, over all its element's atoms, and its marks are the means around their 10% and 90% points. Its count includes its share of the bonds, so a formally empty shell has one too.", "Energies are from the valence-band top, and states are counted down to −12 eV, or −17 for Se 4p and Br 4p. A shell may have gaps between its marks, so its centre is a mean and needn't be a level. Weight in a distant band can pull a mark far out, and the centre too.", "The shares of the highest filled and the lowest empty state are means over any states that are degenerate with them. Those within 0.3 eV can differ, since a flatter band nearby can outweigh that state.", "The rest of the states lies in shells that aren't named, such as most elements' outer s, or in no orbital, as between the atoms. Most metals' empty p shells aren't projected on, so their neighbours' counts and shares take in part of that weight.", "These states are calculated without spin–orbit coupling, which would split Br 4p and Se 4p."], "caution": "The crystal's structure or ground state is in some doubt; see the notes after the results.", "structure": {"cell": {"a": 4.415, "b": 7.297, "c": 8.862, "alpha": 105.31, "beta": 98.14, "gamma": 93.31}, "sites": [["Pd", "1a", 0, 0, 0], ["Se", "2i", 0.339, 0.2281, 0.2129], ["Br", "2i", 0.0838, 0.5031, 0.2107], ["Br", "2i", 0.249, 0.191, 0.4569], ["Br", "2i", 0.3176, 0.146, 0.8478]], "relaxed_in": "r²SCAN+rVV10", "starting_structure": "a calculated one from the Materials Project"}, "values": {"filled_shells": {"Pd 4d": {"electrons_per_atom": 8.9, "centre_eV": -2.02, "lower_mark_eV": -4.5, "upper_mark_eV": -0.4}, "Se 4p": {"electrons_per_atom": 3.6, "centre_eV": null, "lower_mark_eV": null, "upper_mark_eV": -0.8}, "Br 4p": {"electrons_per_atom": 5.2, "centre_eV": -2.23, "lower_mark_eV": -5.0, "upper_mark_eV": -0.7}}, "shares_within_0.3_eV_of_the_valence_band_top_percent": {"Br 4p": 48, "Pd 4d": 36, "Se 4p": 12, "the rest": 4}, "shares_within_0.3_eV_of_the_conduction_band_bottom_percent": {"Br 4p": 35, "Se 4p": 32, "Pd 4d": 26, "the rest": 7}, "shares_of_the_highest_filled_state_percent": {"Br 4p": 54, "Pd 4d": 40, "Se 4p": 3, "the rest": 3}, "shares_of_the_lowest_empty_state_percent": {"Br 4p": 33, "Se 4p": 31, "Pd 4d": 29, "the rest": 7}}, "ground_state": {"method": "r²SCAN+rVV10", "program": "our DFT code", "energy_above_hull_meV_per_atom": 4, "magnetic_order": "none"}, "notes_on_the_results": {"notes": ["Part of Se 4p lies far down, among the s bands, which pull its lower mark down to −8.4 eV, and can pull its centre too, which comes out at −4.25 eV, so neither is given as a value.", "The remaining notes are on the crystal's structure and ground state.", "In our tests on crystals of molecules, so narrow a gap in r²SCAN+rVV10 was typically 25 to 40% narrower than HSE06's."]}, "run_times": {"this_property": ["Our DFT code, r²SCAN+rVV10 single point with density of states (9 atoms, 72 k-points, 728-point k-mesh for the density of states): 29 s on 16 vCPUs (AMD EPYC)."]}}